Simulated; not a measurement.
{"formula": "NaBaScF6", "space_group": "P-31c", "property": "spin–orbit splittings at the band edges", "method": {"name": "r²SCAN with spin–orbit coupling", "program": "dft", "known_error": "In our tests on 11 semiconductors with no atom heavier than tellurium, r²SCAN's split-off energies were typically 5% under the measured ones (in Carrier and Wei, arXiv:cond-mat/0403409), while its gaps are usually too narrow, and its spin splittings have had only one test against measurement (Sakano et al., arXiv:1205.3005)."}, "notes": ["The bands, and so the gap, were made self-consistent with spin–orbit coupling, with no atom moved.", "The crystal has an inversion, which with time reversal keeps every level twofold, so no band's spins are split.", "The remaining notes are on the crystal's structure and ground state.", "The gap of a halide in r²SCAN is typically 25 to 35% too narrow, by our tests."], "values": {"r²SCAN_gap_without_the_coupling_eV": 7.84, "r²SCAN_gap_with_the_coupling_eV": 7.83, "valence_top_at": "M", "conduction_bottom_at": "Γ", "valence_spin_splitting_meV": 0, "valence_spin_splitting_coefficient_α_eV_Å": 0, "conduction_spin_splitting_meV": 0, "conduction_spin_splitting_coefficient_α_eV_Å": 0}, "structure": {"cell": {"a": 5.689, "c": 10.902}, "sites": [["Na", "2c", "1/3", "2/3", 0.25], ["Ba", "2b", 0, 0, 0], ["Sc", "2d", "2/3", "1/3", 0.25], ["F", "12i", 0.0327, 0.3823, 0.6451]], "relaxed_in": "r²SCAN", "starting_structure": "a calculated one from the Alexandria database"}, "ground_state": {"method": "r²SCAN", "program": "dft", "energy_above_hull_meV_per_atom": 39, "magnetic_order": "none"}, "notes_on_the_results": {"notes": ["Without the coupling, the valence edge at M has three levels within 89 meV. With it, the second pair of levels there lies 49 meV lower than the first, and the third 108 meV lower. The closest fit to one threefold level has a split-off energy of 54 meV. That doesn't count as a value, since without the coupling another level lies only 18 meV beyond them, and may be among those pairs.", "Without the coupling, the conduction edge isn't a threefold level that lies clear of the other bands, so it gets no split-off energy."]}, "run_times": {"this_property": ["r²SCAN+SOC single point with band energies (18 atoms, 48 k-points, with a search for the band edges over many further k-points): 9 s on 16 vCPUs (AMD EPYC)."]}}